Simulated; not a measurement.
{"title": "On GaF₃(01-12) at its sixfold site, one Ga atom takes 3 Cl in exchange for the surface's halide", "sort": "ligand exchange", "process": "A model of a step in thermal atomic layer etching. Materials and reagents are varied systematically, so this pair needn't be a known or workable etch.", "surface": "GaF₃(01-12) at its sixfold site. The reacting atom is one of the top Ga atoms, chosen for its bonds to F. It starts with 6 F as neighbours, of which 1 F is terminal.", "notation": "Each energy is that of its equation's right side less the left, so it's negative where energy is released. What isn't in square brackets is a gas.", "series": [{"series": "On fluorides and fluorinated surfaces, a metal atom takes 3 Cl in exchange for the surface's halide", "what_changes": "the surface", "here": "GaF₃(01-12) at its sixfold site"}, {"series": "On surfaces of GaF₃, a metal atom takes 3 Cl in exchange for the surface's halide", "what_changes": "the face or the site", "here": "GaF₃(01-12) at its sixfold site"}, {"series": "On GaF₃(01-12) at its sixfold site, one Ga atom takes 3 of an anionic ligand in exchange for the surface's halide", "what_changes": "the ligand", "here": "Cl"}, {"series": "On GaF₃(01-12) at its sixfold site, one Ga atom takes one Cl after another", "what_changes": "their number", "here": 3}, {"series": "On fluorides and fluorinated surfaces, a metal atom takes as many Cl as its valence", "what_changes": "the surface", "here": "GaF₃(01-12) at its sixfold site"}], "method": {"slab": "The slab was cut from the crystal, at r²SCAN+rVV10's lattice, as a stoichiometric and nonpolar one whose ending the learned potential PET-MAD chose. Both its sides were relaxed in r²SCAN+rVV10 before its lowest atoms were held. For this record DFT relaxed all but the 56 held atoms of the slab's 192 (Ga₄₈F₁₄₄), in a periodic cell of 14.21 by 14.21 Å at 86° (2.01 nm²) that is 30 Å high.", "dft": "Plane-wave PAW DFT in our DFT code, with a cutoff of 570 eV (around which the plane waves fade out), the Γ point alone, Gaussian smearing of 0.02 eV and a dipole correction. Each gas is one molecule in a box, at the same cutoff. Structures were converged on r²SCAN+rVV10's own forces, to 0.03 eV/Å unless a doubt says otherwise, by our optimiser, in which a learned potential only chooses the next point. Each energy is then a single point with a search for lower electronic states, magnetic ones included. The values in HSE06-D3(BJ), rev-vdW-DF2, RPBE and ωB97M-V are such single points on r²SCAN+rVV10's structures, and not those methods' own minima or saddles. RPBE has no dispersion term, so can put a state that dispersion binds, as it does a large adsorbed molecule, far too high.", "search": "Each changed surface was searched with the potential PET-MAD-S 1.6, learned from r²SCAN without spin, with D3(BJ) added, in 432 to 816 relaxations from random starts, short hot dynamics, ligands placed anew and hops of anions. Only forms in which every ligand is whole and bonded to the reacting atom, and no other metal atom has moved by over 1.6 Å, were counted. Those counts include a deeper search, from new starts and with more moves of anions, for the surface with 2 Cl on its Ga atom and 2 F fewer, the surface with 3 Cl on its Ga atom and 3 F fewer and the surface without its Ga atom and 3 F. The vacancy was also searched without the limit on moves. Molecules' shapes and spins were searched with the learned potential OrbMol-v2. DFT relaxed the lowest one or few of each, and its own lowest is given. A lower form may exist.", "crystal": "The bulk crystal is GaF₃ in the space group R-3c, relaxed in r²SCAN+rVV10, with a 5×5×5 mesh of k-points."}, "known_errors": ["This sort missed our check against the temperatures at which chlorosilanes and TiCl₄ begin to etch fluoride powders, which tests only an order. Over 17 cases, the energy of an atom's whole removal from one flat face in r²SCAN+rVV10 put 28 of 38 like pairs (74%) in the measured order, where the mark was 75% and chance gives 50%. Those cases rest on seven slabs, and no other ligand or sort of surface was tested.", "A search with twice the effort and another seed led DFT to a form of one of the changed surfaces over 0.1 eV lower in 11 of 46 repeated cases (by up to 1.33 eV). Those repeats were made without any deeper search. On halides, slabs with 1.5 to 2.1 times the atoms changed 12 cases' energies by 0.076 eV on average (2.1% of their mean size), and by at most 0.22. VASP, on the same structures and where it found the same total moments, changed 26 cases' energies by 0.035 eV on average (1.3% of their mean size), and by at most 0.18. A finer k-mesh changed 24 cases' energies by 0.007 eV on average (0.2% of their mean size), and by at most 0.08.", "With two or more ligands on the atom, one search alone can miss a far lower form. ", "Molecules and crystals passed our check of the changes between like cases, against measured or tabulated enthalpies, which include the vibrations that these energies lack. r²SCAN+rVV10's mean errors, with their shares of the enthalpies' mean size, were 0.17 eV (5%) for 19 sublimations of halides, 0.10 eV (9%) for 13 gaseous dimers and adducts, 0.31 eV (33%) for 9 gas reactions that each exchange two to four F for Cl (half of it from InF₃ alone) and 0.33 eV (35%) for 4 reactions that form gaseous acetylacetonates. In the first two groups its values mostly lie above the enthalpies. On r²SCAN+rVV10's structures the four shares were 4, 8, 50 and 52% in HSE06-D3(BJ); 11, 10, 39 and 46% in rev-vdW-DF2; 43, 42, 41 and 53% in RPBE; 4, 5, 35 and 24% in ωB97M-V.", "Energies are electronic ones, extrapolated to no smearing, with no zero-point, thermal or entropy terms and no spin–orbit coupling. They hold for this slab and coverage, and the slab's size wasn't varied for this case.", "These are differences between minima. No barrier was calculated, nor any decomposition of the ligands, and each gas is the one written molecule, though some would condense or form larger ones."], "values": [{"quantity": "energy to take up the last ligand from its acid", "definition": "[the surface with 2 Cl on its Ga atom and 2 F fewer] + HCl → [the surface with 3 Cl on its Ga atom and 3 F fewer] + HF", "eV": {"r²SCAN+rVV10": 0.62, "HSE06-D3(BJ)": 0.45, "rev-vdW-DF2": 0.5, "RPBE": 0.66, "ωB97M-V": 0.56}, "agreement": "The 4 methods with dispersion agree on the sign, and span 0.17 eV, or 27% of r²SCAN+rVV10's value. RPBE, without dispersion, has the same sign as r²SCAN+rVV10."}, {"quantity": "energy for the atom to leave with its ligands", "definition": "[the surface with 3 Cl on its Ga atom and 3 F fewer] → [the surface without its Ga atom and 3 F] + GaCl₃", "eV": {"r²SCAN+rVV10": 2.94, "HSE06-D3(BJ)": 2.5, "rev-vdW-DF2": 2.11, "RPBE": -0.06, "ωB97M-V": 2.71}, "agreement": "The 4 methods with dispersion agree on the sign, and span 0.83 eV, or 28% of r²SCAN+rVV10's value. RPBE, without dispersion, has the opposite sign to r²SCAN+rVV10."}, {"quantity": "energy for the atom to leave as its plain halide", "definition": "[the starting surface] → [the surface without its Ga atom and 3 F] + GaF₃", "eV": {"r²SCAN+rVV10": 4.67, "HSE06-D3(BJ)": 4.11, "rev-vdW-DF2": 3.62, "RPBE": 2.06, "ωB97M-V": 4.39}, "agreement": "The 4 methods with dispersion agree on the sign, and span 1.05 eV, or 22% of r²SCAN+rVV10's value. RPBE, without dispersion, has the same sign as r²SCAN+rVV10."}, {"quantity": "energy of the whole removal from this site", "definition": "[the starting surface] + 3 HCl → [the surface without its Ga atom and 3 F] + GaCl₃ + 3 HF", "eV": {"r²SCAN+rVV10": 3.52, "HSE06-D3(BJ)": 2.76, "rev-vdW-DF2": 2.51, "RPBE": 0.97, "ωB97M-V": 3.2}, "agreement": "The 4 methods with dispersion agree on the sign, and span 1.01 eV, or 29% of r²SCAN+rVV10's value. RPBE, without dispersion, has the same sign as r²SCAN+rVV10."}, {"quantity": "energy of the vacancy's healing", "definition": "[the surface without its Ga atom and 3 F] → [the surface without its Ga atom and 3 F, with its other metal atoms free to change sites]", "eV": {"r²SCAN+rVV10": -0.97, "HSE06-D3(BJ)": -0.92, "rev-vdW-DF2": -0.96, "RPBE": -1.15, "ωB97M-V": -0.94}, "agreement": "The 4 methods with dispersion agree on the sign, and span 0.05 eV, or 5% of r²SCAN+rVV10's value. RPBE, without dispersion, has the same sign as r²SCAN+rVV10."}, {"quantity": "energy of the whole removal from the bulk crystal", "definition": "[one Ga atom's share of the bulk crystal] + 3 HCl → GaCl₃ + 3 HF", "eV": {"r²SCAN+rVV10": 1.78, "HSE06-D3(BJ)": 1.19, "rev-vdW-DF2": 1.1, "RPBE": 0.06, "ωB97M-V": 1.57}, "agreement": "The 4 methods with dispersion agree on the sign, and span 0.68 eV, or 38% of r²SCAN+rVV10's value. RPBE, without dispersion, has the same sign as r²SCAN+rVV10."}, {"quantity": "energy to take up the last ligand from another reagent", "definition": "[the surface with 2 Cl on its Ga atom and 2 F fewer] + SiCl₄ → [the surface with 3 Cl on its Ga atom and 3 F fewer] + SiFCl₃", "eV": {"r²SCAN+rVV10": 0.08, "HSE06-D3(BJ)": 0.01, "rev-vdW-DF2": 0.02, "RPBE": 0.2, "ωB97M-V": 0.04}, "agreement": "The 4 methods with dispersion agree on the sign, and span 0.07 eV. RPBE, without dispersion, has the same sign as r²SCAN+rVV10."}, {"quantity": "energy of the whole removal from this site by that reagent", "definition": "[the starting surface] + 3 SiCl₄ → [the surface without its Ga atom and 3 F] + GaCl₃ + 3 SiFCl₃", "eV": {"r²SCAN+rVV10": 1.89, "HSE06-D3(BJ)": 1.46, "rev-vdW-DF2": 1.07, "RPBE": -0.41, "ωB97M-V": 1.64}, "agreement": "The 4 methods with dispersion agree on the sign, and span 0.82 eV, or 43% of r²SCAN+rVV10's value. RPBE, without dispersion, has the opposite sign to r²SCAN+rVV10."}], "notes": ["In the search for the surface with 2 Cl on its Ga atom and 2 F fewer, the learned potential met a form 0.50 eV below its own lowest, in which a ligand was no longer bonded to the reacting atom, and which DFT didn't calculate. That form was passed over, so the state may be metastable.", "In the search for the surface with 3 Cl on its Ga atom and 3 F fewer, the learned potential met a form 0.76 eV below its own lowest, in which a ligand was no longer bonded to the reacting atom, and which DFT didn't calculate. That form was passed over, so the state may be metastable.", "The energies of leaving and removal are to the vacancy at the atom's own site. Adding the energy of healing gives them once its neighbours have moved."], "states": {"about": "All of these are r²SCAN+rVV10's, unless a key names another method. An atom's number is its place in the cell, and a bonded neighbour is any atom within about 1.3 times the sum of the covalent radii. A slab's gap and edges are those of the whole thin slab at its k-points, surface states and underside included, so they aren't the material's own. Where a molecule has no bound empty level, its LUMO is a state of its box. The dipole is the whole cell's, and is positive where its positive end is on top. Numbers differ from state to state. Positions are those of the reacting atom, its ligands and their bonded neighbours, or of the atoms around a vacancy, with the vacuum along +z.", "each": [{"state": "the starting surface", "formula": "Ga₄₈F₁₄₄", "bonded_neighbours_Å": {"Ga46": "F182 1.74, F141 1.92, F149 1.94, F171 1.94, F168 1.96, F128 1.96"}, "bonds_that_tie_it_to_the_surface_Å": {"Ga46": [1.92, 1.94, 1.94, 1.96, 1.96]}, "bader_charges_e": {"Ga46": 2.22}, "gap_eV": {"r²SCAN+rVV10": 4.49, "HSE06-D3(BJ)": 6.03}, "band_edges_from_the_vacuum_eV": {"r²SCAN+rVV10": {"highest_filled": -10.25, "lowest_empty": -5.76}, "HSE06-D3(BJ)": {"highest_filled": -11.43, "lowest_empty": -5.4}}, "dipole_e_Å": 0.0, "positions_Å": "Ga46 4.77 7.76 15.10; F128 5.06 7.21 13.24; F141 6.63 7.32 15.37; F149 4.32 5.91 15.44; F168 5.35 9.52 14.47; F171 2.97 8.10 14.45; F182 4.41 8.32 16.70"}, {"state": "the surface with 2 Cl on its Ga atom and 2 F fewer", "formula": "Ga₄₈Cl₂F₁₄₂", "other_starts_relaxed_by_dft_lie_higher_by_eV": [0.0, 0.03, 0.37], "bonded_neighbours_Å": {"Ga46": "F167 1.89, F141 1.91, F170 1.94, F128 1.96, Cl191 2.30, Cl192 2.36"}, "bonds_that_tie_it_to_the_surface_Å": {"Ga46": [1.89, 1.91, 1.94, 1.96]}, "ligands'_bonds_to_metal_atoms_Å": ["Cl: Cl191–Ga42 2.50, Cl191–Ga46 2.30", "Cl: Cl192–Ga34 2.28, Cl192–Ga46 2.36"], "rise_from_its_starting_place_Å": -0.05, "bader_charges_e": {"Ga46": 2.05, "Cl191": -0.54, "Cl192": -0.52, "sum over the ligands": -1.06}, "gap_eV": {"r²SCAN+rVV10": 4.29, "HSE06-D3(BJ)": 5.4}, "dipole_e_Å": 0.39}, {"state": "the surface with 3 Cl on its Ga atom and 3 F fewer", "formula": "Ga₄₈Cl₃F₁₄₁", "other_starts_relaxed_by_dft_lie_higher_by_eV": [0.08, 0.11, 0.38], "bonded_neighbours_Å": {"Ga46": "F169 1.93, F166 1.94, F128 2.04, Cl190 2.17, Cl191 2.39, Cl192 2.44"}, "bonds_that_tie_it_to_the_surface_Å": {"Ga46": [1.93, 1.94, 2.04]}, "ligands'_bonds_to_metal_atoms_Å": ["Cl: Cl190–Ga46 2.17", "Cl: Cl191–Ga31 2.19, Cl191–Ga46 2.39", "Cl: Cl192–Ga34 2.20, Cl192–Ga46 2.44"], "rise_from_its_starting_place_Å": 0.19, "bader_charges_e": {"Ga46": 1.94, "Cl190": -0.56, "Cl191": -0.5, "Cl192": -0.52, "sum over the ligands": -1.58}, "gap_eV": {"r²SCAN+rVV10": 3.41, "HSE06-D3(BJ)": 4.46}, "band_edges_from_the_vacuum_eV": {"r²SCAN+rVV10": {"highest_filled": -8.97, "lowest_empty": -5.56}, "HSE06-D3(BJ)": {"highest_filled": -9.66, "lowest_empty": -5.2}}, "dipole_e_Å": 0.22, "positions_Å": "Ga31 8.35 7.78 14.73; Ga34 4.48 4.12 14.72; Ga46 4.65 7.93 15.29; F128 5.03 7.26 13.41; F166 5.37 9.57 14.56; F169 2.94 8.12 14.42; Cl190 3.96 8.74 17.18; Cl191 6.78 7.33 16.19; Cl192 4.10 5.72 16.18"}, {"state": "HCl", "formula": "HCl", "bonded_neighbours_Å": {"H1": "Cl2 1.28"}, "bader_charges_e": {"H1": 0.29, "Cl2": -0.29}}, {"state": "HF", "formula": "HF", "bonded_neighbours_Å": {"H1": "F2 0.92"}, "bader_charges_e": {"H1": 0.72, "F2": -0.72}}, {"state": "the surface without its Ga atom and 3 F", "formula": "Ga₄₇F₁₄₁", "other_starts_relaxed_by_dft_lie_higher_by_eV": [0.04, 0.28, 0.29, 0.38], "bonded_neighbours_Å": {"F178": "Ga34 1.86, Ga44 2.02", "F165": "Ga42 1.74", "F140": "Ga31 1.74", "F127": "Ga25 1.88, Ga34 1.93", "Ga34": "F147 1.80, F148 1.85, F178 1.86, F127 1.93, F170 1.94", "Ga44": "F168 1.84, F95 1.85, F171 1.87, F169 1.95, F178 2.02, F179 2.05", "Ga35": "F177 1.73, F162 1.84, F142 1.87, F149 1.89, F143 1.94"}, "gap_eV": {"r²SCAN+rVV10": 4.25, "HSE06-D3(BJ)": 5.78}, "dipole_e_Å": 0.52, "positions_Å": "Ga34 4.30 5.63 14.39; Ga35 4.36 0.48 15.04; Ga44 1.24 7.34 14.86; F127 5.02 6.93 13.16; F140 6.70 7.30 15.70; F165 5.46 9.54 14.65; F178 3.23 7.01 15.01"}, {"state": "GaCl₃", "formula": "GaCl₃", "bonded_neighbours_Å": {"Ga1": "Cl4 2.10, Cl3 2.10, Cl2 2.10"}, "bader_charges_e": {"Ga1": 1.61, "Cl2": -0.54, "Cl3": -0.54, "Cl4": -0.54}, "homo_lumo_gap_eV": {"r²SCAN+rVV10": 5.66, "HSE06-D3(BJ)": 6.61}, "positions_Å": "Ga1 7.93 8.04 7.93; Cl2 7.78 6.52 9.37; Cl3 6.42 9.49 7.78; Cl4 9.58 8.11 6.63"}, {"state": "GaF₃", "formula": "GaF₃", "bonded_neighbours_Å": {"Ga1": "F4 1.72, F2 1.72, F3 1.72"}, "bader_charges_e": {"Ga1": 2.07, "F4": -0.69}}, {"state": "the surface without its Ga atom and 3 F, with its other metal atoms free to change sites", "formula": "Ga₄₇F₁₄₁", "other_starts_relaxed_by_dft_lie_higher_by_eV": [0.09, 0.1, 0.11, 0.23], "bonded_neighbours_Å": {"F168": "Ga31 1.72", "Ga31": "F168 1.72, F139 1.84, F138 1.90, F165 1.91, F127 2.01", "F165": "Ga42 1.85, Ga31 1.91", "F127": "Ga25 1.86, Ga31 2.01", "Ga34": "F140 1.72, F149 1.84, F147 1.87, F146 1.92, F171 1.93", "Ga36": "F177 1.76, F146 1.85, F89 1.87, F101 1.88, F104 1.91", "Ga44": "F95 1.85, F170 1.86, F169 1.89, F172 1.95, F97 1.98, F96 1.99", "Ga15": "F174 1.71, F179 1.89, F137 1.90, F99 1.91, F95 1.92"}, "gap_eV": {"r²SCAN+rVV10": 4.44, "HSE06-D3(BJ)": 5.98}, "dipole_e_Å": 0.3}, {"state": "SiCl₄", "formula": "SiCl₄", "bonded_neighbours_Å": {"Si1": "Cl3 2.02, Cl2 2.02, Cl5 2.02, Cl4 2.02"}, "bader_charges_e": {"Si1": 3.03, "Cl5": -0.76}}, {"state": "SiFCl₃", "formula": "SiCl₃F", "bonded_neighbours_Å": {"Si1": "F2 1.57, Cl3 2.01, Cl4 2.01, Cl5 2.01"}, "bader_charges_e": {"Si1": 3.14, "F2": -0.86, "Cl5": -0.76}}]}, "run_times": ["r²SCAN+rVV10 relaxation in our DFT code, with the learned potential PET-MAD choosing the steps, 19 runs (188 to 192 atoms): 59 to 524 s each on 16 vCPUs (AMD EPYC, Intel Xeon).", "r²SCAN+rVV10 single point in our DFT code, with a search for lower electronic states, 19 runs (188 to 192 atoms): 106 to 491 s each on 16 vCPUs (AMD EPYC, Intel Xeon).", "search for low forms with the learned potential PET-MAD and D3(BJ), 10 runs (188 to 192 atoms): 1,656 to 7,523 s each on 16 vCPUs (AMD EPYC, Intel Xeon).", "rev-vdW-DF2 single point in our DFT code, with a search for lower electronic states, 5 runs (188 to 192 atoms): 71 to 211 s each on 16 vCPUs (AMD EPYC, Intel Xeon, Intel Xeon 6975P-C).", "RPBE single point in our DFT code, with a search for lower electronic states, 5 runs (188 to 192 atoms): 50 to 232 s each on 16 vCPUs (AMD EPYC, Intel Xeon, Intel Xeon 6975P-C).", "HSE06-D3(BJ) single point in our DFT code, with a search for lower electronic states (192 atoms): 21 s on one H200.", "ωB97M-V single point in our DFT code, with a search for lower electronic states (192 atoms): 58 s on one H200.", "HSE06-D3(BJ) single point in our DFT code, with a search for lower electronic states, 2 runs (192 atoms): 23 to 27 s each on one H100.", "ωB97M-V single point in our DFT code, with a search for lower electronic states, 4 runs (188 to 192 atoms): 56 to 68 s each on one H100.", "search for a molecule's low forms with the learned potential OrbMol-v2, 6 runs (2 to 5 atoms): 9 to 20 s each on 8 vCPUs (AMD EPYC).", "r²SCAN+rVV10 relaxation of a molecule in our DFT code, with the learned potential OrbMol-v2 choosing the steps, 6 runs (2 to 5 atoms): 12 to 19 s each on 16 vCPUs (AMD EPYC).", "r²SCAN+rVV10 single point of a molecule in our DFT code, with a search for lower electronic states, 6 runs (2 to 5 atoms): 29 to 37 s each on 8 vCPUs (AMD EPYC).", "rev-vdW-DF2 single point of a molecule in our DFT code, with a search for lower electronic states, 6 runs (2 to 5 atoms): 18 to 26 s each on 8 vCPUs (AMD EPYC).", "RPBE single point of a molecule in our DFT code, with a search for lower electronic states, 6 runs (2 to 5 atoms): 9 to 12 s each on 8 vCPUs (AMD EPYC).", "HSE06-D3(BJ) single point of a molecule in our DFT code, with a search for lower electronic states, 6 runs (2 to 5 atoms): 17 to 28 s each on 8 vCPUs (AMD EPYC).", "ωB97M-V single point of a molecule in our DFT code, with a search for lower electronic states, 6 runs (2 to 5 atoms): 56 to 99 s each on 8 vCPUs (AMD EPYC).", "HSE06-D3(BJ) single point in our DFT code, with a search for lower electronic states, 2 runs (188 atoms): 686 to 738 s each on 16 vCPUs (AMD EPYC, Intel Xeon).", "a run of our DFT code that needed more memory, 2 runs (188 atoms): 745 to 1,726 s each on 16 vCPUs (Intel Xeon).", "r²SCAN+rVV10 single point of the bulk crystal in our DFT code, with a search for lower electronic states (8 atoms): 5 s on 16 vCPUs (AMD EPYC).", "rev-vdW-DF2 single point of the bulk crystal in our DFT code, with a search for lower electronic states (8 atoms): 5 s on 16 vCPUs (AMD EPYC).", "RPBE single point of the bulk crystal in our DFT code, with a search for lower electronic states (8 atoms): 4 s on 16 vCPUs (AMD EPYC).", "HSE06-D3(BJ) single point of the bulk crystal in our DFT code, with a search for lower electronic states (8 atoms): 56 s on 16 vCPUs (AMD EPYC).", "ωB97M-V single point of the bulk crystal in our DFT code, with a search for lower electronic states (8 atoms): 18 s on one H200."]}